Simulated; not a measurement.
{"reaction": "ZrCp2Cl2 → ZrCpCl2 + Cp", "what": "Loss of Cp from dichlorobis(cyclopentadienyl)zirconium as a radical, in the gas", "ligands": {"Cp": "cyclopentadienyl"}, "about": "Each species is calculated as one uncharged molecule in vacuum, in its lowest form found, whatever its form in a real solid, liquid or vapour. Molecules are chosen to fill series, and some have never been made.", "series": ["Loss of Cp from MCp2Cl2 as a radical, in the gas", "Loss of X from ZrCl2X2 as a radical, in the gas"], "method": {"program": "The DFT code, in Gaussian basis sets, with all electrons and scalar relativity (X2C).", "structures": "Shapes, conformers and spins were searched with the learned potential OrbMol-v2. The lowest few of each spin were then relaxed in PBE0-D3(BJ), which also gave the harmonic vibrations. That used x2c-TZVPPall on C and H, and the energies' basis on other atoms.", "energies": "Single points on those structures, each with a search for lower electronic states, in x2c-TZVPPall (quadruple zeta from K on) with added diffuse functions, and with no counterpoise correction. Open shells are unrestricted, and so is a singlet where that lowers it. Each species has the spin that is lowest in ωB97M-V, which is the main method. ωB97M(2) is a double hybrid. Its second-order term can fail badly for a partly filled d shell, above all in the first row.", "CCSD(T)": "On restricted Hartree–Fock orbitals, in x2c-TZVPPall, plus MP2's change on going to x2c-QZVPPall with added diffuse functions. Hf to Hg instead have cc-pwCVTZ-PP and cc-pwCVQZ-PP, with core potentials. The valence is correlated, with any shells just under it, and the rest is frozen. It isn't extrapolated to a complete basis.", "thermal_terms": "An ideal gas at 1 bar, of rigid rotors with PBE0-D3(BJ)'s unscaled harmonic vibrations. The entropy of modes under about 100 cm⁻¹ is damped by Grimme's formula. Only one conformer counts, so entropies and free energies of floppy molecules are rough. All the methods share these terms, and the spin–orbit shift.", "charges_and_bond_orders": "Intrinsic charges and spin populations come from the DFT code's own form of intrinsic atomic orbitals, and bond orders are Wiberg–Mayer indices in similar orbitals.", "spin_orbit_coupling": "Its shift is that of self-consistent two-component PBE0, in a triple-zeta basis with spin–orbit core potentials on heavy atoms. A light degenerate radical has its first-order lowering instead, and a free F, Cl or Br atom has its hydride's shift plus that lowering (an atom's from the DFT code's built-in PBE atom)."}, "check_against_measurements": "This reaction counts as unchecked, as the check had too few cases like it. On 30 measured transition metals' bond enthalpies (nearly all to F, Cl or methyl, and none of them to Zr or Hf), ωB97M-V is off by a mean of 18 kJ/mol (4.8%), and passes the marks that were set beforehand.", "check_of_the_search": "Of 139 random reactions that were searched again, with 2.5 times the effort and other random starts, 0 of 263 species and 2 of 32 saddles came out over 4 kJ/mol lower. The largest fall in a barrier was 41 kJ/mol (13%). The reaction enthalpies moved by a mean of 0.1 kJ/mol (0.04%). That leaves out 1 whose repeat hadn't ended.", "products_less_reactants": {"enthalpy_at_298_K_kJ_per_mol": {"ωB97M-V": 370.3, "PBE0-D3(BJ)": 361.1, "r²SCAN-D4": 349.2, "ωB97M(2)": 384.2, "CCSD(T)": 377.8}, "agreement": "The 5 values agree on its sign. They span 35 kJ/mol, or 9% of ωB97M-V's.", "its_parts_kJ_per_mol": {"ωB97M-V electronic energy": 386.4, "spin–orbit shift": -0.1, "PBE0-D3(BJ) zero-point energy": -20.5, "heating to 298 K": 4.5}, "PBE0-D3(BJ)_entropy_at_298_K_J_per_mol_K": 223, "ωB97M-V_Gibbs_energy_at_1_bar_kJ_per_mol": {"298 K": 304, "500 K": 260, "700 K": 217}, "D3(BJ)_dispersion's_part_of_PBE0's_value_kJ_per_mol": 28.4}, "the_broken_bond_in_PBE0-D3(BJ)": {"ligand": "Cp", "binds": "by 5 of its 5 possible donor atoms", "distances_Å": {"Zr–C": [2.493, 2.501, 2.518, 2.531, 2.534]}, "sum_of_those_bonds'_orders": 1.29, "ligand's_intrinsic_charge_e": -0.2, "ligand's_Bader_charge_e": -0.42, "electronic_energy_to_part_the_unrelaxed_fragments_kJ_per_mol": 464, "their_relaxation_afterwards_kJ_per_mol": {"the rest": -71, "the ligand": -15}}, "ceilings_on_the_rate": {"method": "A rough ceiling, as no path was searched: the equilibrium constant, times the rate at which the two products would rejoin if every collision of hard spheres 5 Å across did so, and at most kT/h. A barrier to rejoining, a change of spin or the need to line up makes the real rate lower, perhaps by powers of ten. It's the forward rate alone, in the high-pressure limit, so a small molecule at a reactor's pressure can be far slower, and a surface far faster. The rates aren't checked against measurements, and an error of 10 kJ/mol changes one 8-fold at 300 °C. The methods share their entropies, whose error can be tenfold too, and isn't in the spread.", "200 °C": {"log10_of_the_rate_per_s": {"PBE0-D3(BJ)": -18.6, "r²SCAN-D4": -17.3, "ωB97M(2)": -21.2, "CCSD(T)": -20.4}, "spread_across_methods_in_powers_of_ten": 3.9, "in_ωB97M-V": {"set_by": "the products' parting", "ΔH_kJ_per_mol": 370, "log10_of_the_prefactor_of_exp(−ΔH/RT)_per_s": 21.2}}, "300 °C": {"log10_of_the_rate_per_s": {"PBE0-D3(BJ)": -11.8, "r²SCAN-D4": -10.7, "ωB97M(2)": -13.8, "CCSD(T)": -13.3}, "spread_across_methods_in_powers_of_ten": 3.2, "in_ωB97M-V": {"set_by": "the products' parting", "ΔH_kJ_per_mol": 369, "log10_of_the_prefactor_of_exp(−ΔH/RT)_per_s": 21.1}}, "400 °C": {"log10_of_the_rate_per_s": {"PBE0-D3(BJ)": -7.0, "r²SCAN-D4": -6.0, "ωB97M(2)": -8.7, "CCSD(T)": -8.2}, "spread_across_methods_in_powers_of_ten": 2.7, "in_ωB97M-V": {"set_by": "the products' parting", "ΔH_kJ_per_mol": 368, "log10_of_the_prefactor_of_exp(−ΔH/RT)_per_s": 20.9}}}, "species": [{"species": "ZrCp2Cl2", "name": "dichlorobis(cyclopentadienyl)zirconium", "formula": "C10H10Cl2Zr", "spin": "singlet", "starts_relaxed": {"by the learned potential": 32, "by DFT, until clearly higher": 1}, "in_PBE0-D3(BJ)": {"bonds_to_the_centre": [{"ligand": "Cp", "count": 2, "binds": "by 5 of its 5 possible donor atoms", "distances_Å": {"Zr–C": [2.493, 2.501, 2.518, 2.531, 2.534]}, "sum_of_those_bonds'_orders": 1.29, "ligand's_intrinsic_charge_e": -0.2}, {"ligand": "Cl", "count": 2, "distances_Å": {"Zr–Cl": 2.417}, "bond_order": 0.85, "relaxed_force_constant_N_per_m": 170, "ligand's_intrinsic_charge_e": -0.42}], "angles_degrees": {"Cl–Zr–Cl": [100], "Cl–Zr–Cp": [105, 107], "Cp–Zr–Cp": [129]}, "centre's_charge_e": {"intrinsic": 1.25, "Bader": 2.18}, "dipole_moment_D": 4.56, "highest_filled_level_eV": -6.99, "orbital_gap_eV": 5.2, "zero_point_energy_kJ_per_mol": 452.9, "entropy_at_298_K_J_per_mol_K": 470, "strongest_harmonic_infrared_bands_[cm⁻¹,km/mol]": [[285, 21], [354, 81], [362, 37], [831, 336], [1043, 28]], "atoms_Å": "Zr 0.000 0.000 0.000; C -2.323 0.314 -0.920; C -2.142 -1.066 -0.729; C -1.140 -1.504 -1.630; C -0.732 -0.391 -2.394; C -1.444 0.733 -1.945; H -2.987 0.953 -0.359; H -2.672 -1.684 -0.021; H -0.772 -2.513 -1.734; H 0.037 -0.392 -3.148; H -1.317 1.747 -2.290; C 1.544 -0.577 1.920; C 0.311 -0.244 2.502; C -0.642 -1.199 2.090; C 0.023 -2.151 1.279; C 1.369 -1.762 1.169; H 2.458 -0.009 1.996; H 0.111 0.625 3.107; H -1.684 -1.214 2.369; H -0.425 -3.021 0.825; H 2.130 -2.257 0.587; Cl 2.079 0.301 -1.195; Cl -0.395 2.260 0.760"}}, {"species": "ZrCpCl2", "name": "dichloro(cyclopentadienyl)zirconium", "formula": "C5H5Cl2Zr", "spin": "doublet", "⟨S²⟩_in_ωB97M-V": 0.752, "starts_relaxed": {"by the learned potential": 24, "by DFT, until clearly higher": 1}, "in_PBE0-D3(BJ)": {"bonds_to_the_centre": [{"ligand": "Cp", "count": 1, "binds": "by 5 of its 5 possible donor atoms", "distances_Å": {"Zr–C": [2.448, 2.454, 2.458, 2.497, 2.499]}, "sum_of_those_bonds'_orders": 1.37, "ligand's_intrinsic_charge_e": -0.26}, {"ligand": "Cl", "count": 2, "distances_Å": {"Zr–Cl": 2.365}, "bond_order": 0.95, "relaxed_force_constant_N_per_m": 207, "ligand's_intrinsic_charge_e": -0.4}], "angles_degrees": {"Cl–Zr–Cl": [119], "Cl–Zr–Cp": [119, 122]}, "centre's_charge_e": {"intrinsic": 1.06, "Bader": 1.85}, "centre's_intrinsic_spin_population": 1.0, "dipole_moment_D": 3.4, "highest_filled_level_eV": -5.38, "orbital_gap_eV": 3.21, "zero_point_energy_kJ_per_mol": 227.1, "entropy_at_298_K_J_per_mol_K": 407, "strongest_harmonic_infrared_bands_[cm⁻¹,km/mol]": [[375, 57], [392, 101], [816, 88], [834, 34], [1038, 30]], "atoms_Å": "Zr 0.000 0.000 0.000; C 1.746 -1.720 0.489; C 1.607 -1.681 -0.908; C 0.295 -2.099 -1.236; C -0.367 -2.420 -0.026; C 0.522 -2.163 1.044; H 2.620 -1.418 1.045; H 2.356 -1.343 -1.608; H -0.113 -2.192 -2.231; H -1.388 -2.757 0.066; H 0.316 -2.309 2.093; Cl -2.302 0.458 0.288; Cl 1.529 1.800 -0.157"}}, {"species": "Cp", "name": "cyclopentadienyl radical", "formula": "C5H5", "smiles": "[CH]1C=CC=C1", "spin": "doublet", "⟨S²⟩_in_ωB97M-V": 0.767}], "run_times": ["search over shapes, conformers and spins, with the learned potential OrbMol-v2, 3 runs (10 to 23 atoms): 20 to 112 s each on 4 vCPUs (AMD EPYC).", "PBE0-D3(BJ) relaxations and vibrations, in the DFT code (23 atoms): 294 s on 16 vCPUs (AMD EPYC).", "single points in four functionals, with PBE0's charges and bond orders, in the DFT code (23 atoms): 167 s on 16 vCPUs (AMD EPYC).", "PBE0-D3(BJ) relaxations and vibrations, in the DFT code (13 atoms): 340 s on 8 vCPUs (AMD EPYC).", "single points in four functionals, with PBE0's charges and bond orders, in the DFT code (13 atoms): 353 s on 8 vCPUs (AMD EPYC).", "PBE0-D3(BJ) relaxations and vibrations, in the DFT code (10 atoms): 28 s on 4 vCPUs (AMD EPYC).", "single points in four functionals, with PBE0's charges and bond orders, in the DFT code (10 atoms): 54 s on 4 vCPUs (AMD EPYC).", "PBE0 single points without and with spin–orbit coupling, in the DFT code (23 atoms): 49 s on 8 vCPUs (AMD EPYC).", "CCSD(T) in a triple-zeta basis, and MP2 in a quadruple-zeta one, in the DFT code (23 atoms): 44 s on one H200.", "PBE0 single points without and with spin–orbit coupling, in the DFT code, 2 runs (10 to 13 atoms): 14 to 180 s each on 4 vCPUs (AMD EPYC).", "CCSD(T) in a triple-zeta basis, and MP2 in a quadruple-zeta one, in the DFT code, in which at least one calculation stopped for want of memory (13 atoms): 283 s on 16 vCPUs (AMD EPYC).", "CCSD(T) in a triple-zeta basis, and MP2 in a quadruple-zeta one, in the DFT code (13 atoms): 905 s on 32 vCPUs (AMD EPYC).", "CCSD(T) in a triple-zeta basis, and MP2 in a quadruple-zeta one, in the DFT code (10 atoms): 66 s on 8 vCPUs (AMD EPYC).", "PBE0-D3(BJ) single points of the two unrelaxed fragments, in the DFT code (13 atoms): 21 s on 8 vCPUs (AMD EPYC)."]}